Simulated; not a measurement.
{"property": "capture of carriers at a defect's level", "host": "wurtzite AlN", "formula": "AlN", "space_group": "P6_3mc", "defect": "Ge on a site of Al next to Ge on a site of Al", "symbol": "Ge_Al–Ge_Al", "level": "(+1/0)", "series": ["Capture at the levels of Ge_Al–Ge_Al in wurtzite AlN", "Capture at the (+1/0) level of Ge_Al in wurtzite AlN, alone and with a neighbouring defect"], "method": "Every value is calculated by DFT, and not measured, in our plane-wave PAW DFT code. Each is under its method's name: the screened hybrid HSE06; DD-r²SCAN, which is r²SCAN with a share of 1/ε∞ = 0.236 of unscreened exact exchange; the middle-range hybrid HISS; or plain r²SCAN, whose gap is too narrow. The cell has 160 sites, on r²SCAN's lattice, with one mean-value k-point and smooth cutoffs centred on 480 eV (HSE06 and HISS) and 510 eV (DD-r²SCAN and r²SCAN). Each charge's start came from a search of many sites, shapes and spins in r²SCAN and HSE06, on an earlier build. HSE06 relaxed those starts. To find two states that a downhill path joins, one charge's structure is then given the other charge and relaxed. Each method relaxed both states at those spins, and followed each along the line through the minima, with closed shells kept unpolarised. Lower electronic states were searched for at both minima's structures, and not at the other points. The points take a looser SCF tolerance than the default, which moved a test's energy by under 0.2 meV. Where the carrier leaves its orbital on the defect, the difference of the two curves is extended as a straight line. Levels have Kumagai and Oba's correction (Phys. Rev. B 89, 195205), and count from that method's own band edges. The ions beyond the cell are added, as a second vibration that a point charge displaces, to the relaxation energies, Huang–Rhys factors, light, barriers and cross-sections. Cross-sections follow Alkauskas, Yan and Van de Walle (Phys. Rev. B 90, 075202), on each method's anharmonic curves. All take HSE06's electron–phonon coupling with the bands within 26 meV of the edge, uncorrected for the cell's charge, and a point charge's Sommerfeld factor at HSE06's harmonic mean mass. That analysis is by our own code. There is no spin–orbit coupling, dispersion term, vibrational entropy or narrowing of the gap by vibrations.", "lab_check": {"result": "This kind missed most of the marks that were set before it was compared with measurements. Only its levels passed. The figures are HSE06's, mostly for Si, Ge and GaN, and no gate oxide or silicon nitride was checked.", "levels": "Passed in HSE06 and DD-r²SCAN, and missed in the other two. 55 of 57 were found, and missed by 0.13 eV on average (10% of the gap), and by up to 0.67. DD-r²SCAN's missed by 0.13, HISS's by 0.18 and r²SCAN's by 0.28. Differences within a host missed by 0.14 eV, which is 90% of their mean size, though those over 0.2 eV had the right sign in 93% of pairs. The only three in oxides (Ga₂O₃ and ZnO) were all about 0.4 eV too shallow (34 to 71% of their depth). HSE06's gaps of GaN and AlN are 8% too narrow, and the other hybrids' 5 to 16% too wide. Oxides' gaps may be further off.", "relaxation_energies": "Missed. 20 were too large by 0.17 eV on average (53% of the measured mean), as an offset and not a factor, and the other hybrids' were larger still. In GaN about 0.07 eV of that comes from how the measured ones are defined. Changes within a host were good to 28%, and those over 0.1 eV had the right sign in 96% of pairs. Ten phonon energies were 37% too low, largely as they leave out the ions beyond the cell.", "light": "Missed. All 16 energies were too low, by 0.45 eV on average (17%; DD-r²SCAN's missed by 12% and HISS's by 11%) and by up to 1.3 in ZnO, though changes over 0.2 eV within a host all had the right sign. Ten widths in GaN were within 11% on average, but their order was unreliable.", "cross_sections": "Missed badly. 30 of 44 got a value. The 16 that release under three times their relaxation energy were off by a median factor of 10, and by up to 10⁵. The other 14 were off by a median factor of about 6,000, and by up to 10¹⁰ or more, nearly all too low, as were all 7 at attractive centres.", "barriers": "Missed. The cross-sections' own had a value for only 11, which missed by 0.02 eV on average, or as much as their size. Of the 16 classical barriers on the curves, 8 were under 0.1 eV, and the rest were 0.12 to 2.3 eV. So a high barrier or a small cross-section here doesn't show that the real capture is slow."}, "known_error": "A random sample, of 69 levels of 25 defects, was repeated in HSE06 in a cell about twice as large, at one k-point. In gaps over 2 eV the levels moved by 0.3% of the gap on average, the relaxation energies by 1.5% of their mean and the barriers by 5% of theirs. In narrower gaps those were 1.3%, 7% and 27%, the last mostly in a few cases. Cross-sections typically moved under twofold, but at worst by over 10⁵ (in Ge). By the later, fuller set of those repeats, about one in nine distances between the minima, and one in seven Huang–Rhys factors, moved by 10% or more. Searching 26 crossings in all coordinates changed their barriers by about 20% of their mean, and lowered 5 by over 0.1 eV. In a small cell, VASP's HSE06 repeated 172 sums of the two relaxation energies to 0.3% of their mean in the wider gaps, and to 0.5% in the narrower. In one more it ended in another electronic state, and was 55% higher. A barrier that rests on an extended curve is rough. Searching 61 defects again, with three times the random moves, found a lower state at 7 of their 183 stable charges (4%).", "definitions": "Q is the mass-weighted distance along the straight line from the higher charge's minimum (x = 0) to the lower's (x = 1). A charge's relaxation energy is its energy at the other's structure above its own minimum. Its phonon energy is from the cell's curvature along Q about that minimum, and its Huang–Rhys factor counts the phonons in its relaxation. A barrier on the curves is the least classical energy at which the two states meet, with the carrier at its band's edge. Tunnelling or a crossing off the line can make a real activation energy far lower, and a repulsive centre's field adds to it. Marcus's is (released − λ)²/4λ, for the mean relaxation energy λ, where the two are within twofold. A capture is inverted if it releases more than the final charge's relaxation energy. Light's energies are vertical ones, between the level and that band's edge. They're given where they lie in the gap and both charges keep the carrier on the defect, and don't show that it glows. A width is at half height, for a Gaussian. It takes one vibration along the line for all those in the cell, and so is narrower than they would give wherever soft and stiff ones both take part. A cross-section is for direct capture by many phonons alone, into one final structure, and is the coefficient over √(3kT/m), with the density-of-states mass. It leaves out capture through excited or hydrogen-like states, other vibrations, Auger capture and light, so a real one can be far larger. The carrier is taken to be in its band, though many oxides trap holes by themselves. A host's atom between the sites, with an empty site beside it, has sometimes just swung aside by about 1 Å, with its bonds whole. A small v is a vacancy.", "notes_with_values_in_HSE06_unless_they_name_another_method": ["Some of these results are doubtful; see the notes after them."], "band_gap_eV": {"HSE06": 5.59, "DD-r²SCAN": 6.65, "HISS": 6.62, "r²SCAN": 4.91}, "level_above_valence_band_eV": {"HSE06": 3.64, "DD-r²SCAN": 4.19, "HISS": 4.11, "r²SCAN": 3.11}, "distance_between_the_minima_u½Å": {"HSE06": 3.93, "DD-r²SCAN": 3.97, "HISS": 3.96, "r²SCAN": 3.82}, "longest_move_of_an_atom_Å": {"HSE06": 0.76, "DD-r²SCAN": 0.76, "HISS": 0.76, "r²SCAN": 0.74}, "part_of_each_relaxation_energy_from_ions_beyond_the_cell_eV": 0.2, "states": [{"charge": 1, "net_spin_μB": 1, "structure_in_HSE06": "One Ge lies on a 4-fold site of Al, with 4 N at 1.95 to 2.06 Å. One Ge lies on a 4-fold site of Al, with 4 N at 1.84 to 1.87 Å. Those two atoms are 3.25 Å apart.", "relaxation_energy_eV": {"HSE06": 1.36, "DD-r²SCAN": 1.37, "HISS": 1.4, "r²SCAN": 1.31}, "phonon_energy_meV": {"HSE06": 34, "DD-r²SCAN": 34, "HISS": 34, "r²SCAN": 31}, "Huang_Rhys_factor": {"HSE06": 36.0, "DD-r²SCAN": 36.0, "HISS": 37.0, "r²SCAN": 37.0}}, {"charge": 0, "net_spin_μB": 0, "structure_in_HSE06": "One Ge lies on a 4-fold site of Al, with 3 N at 1.99 to 2.00 Å. One Ge lies on a 4-fold site of Al, with 4 N at 1.80 to 1.88 Å. Those two atoms are 3.16 Å apart. Of the host's other atoms, these have drawn together: Al–N from 3.08 to 2.00 Å.", "relaxation_energy_eV": {"HSE06": 1.77, "DD-r²SCAN": 1.94, "HISS": 2.06, "r²SCAN": 1.66}, "phonon_energy_meV": {"HSE06": 54, "DD-r²SCAN": 55, "HISS": 56, "r²SCAN": 53}, "Huang_Rhys_factor": {"HSE06": 31.0, "DD-r²SCAN": 33.0, "HISS": 35.0, "r²SCAN": 29.0}}], "electron_capture": {"reaction": "Ge_Al–Ge_Al(+1) + e⁻ → Ge_Al–Ge_Al(0)", "centre": "attractive", "energy_released_eV": {"HSE06": 1.96, "DD-r²SCAN": 2.46, "HISS": 2.51, "r²SCAN": 1.8}, "barrier_rests_on_an_extended_curve_in": "HISS and r²SCAN", "barrier_on_the_curves_eV": {"HSE06": 0.03, "DD-r²SCAN": "not found, as the level stops moving", "r²SCAN": 0.01}, "Marcus's_barrier_eV": {"HSE06": 0.02, "DD-r²SCAN": 0.1, "HISS": 0.09, "r²SCAN": 0.02}, "emitted_light_eV": {"HSE06": 0.19, "DD-r²SCAN": 0.52, "HISS": 0.44, "r²SCAN": 0.14}, "its_width_at_0_K_eV": {"DD-r²SCAN": 0.41}, "absorbed_light_that_frees_the_carrier_eV": {"HSE06": 3.31, "DD-r²SCAN": 3.82, "HISS": 3.9, "r²SCAN": 3.1}, "doubts_on_the_cross_section": "A value over 1.4e-13 cm² passes what s-wave scattering allows at 300 K, so it only shows that the capture is very fast.", "direct_multiphonon_cross_section_at_300_K_cm²": {"HSE06": 6e-13, "HISS": 1.1e-13, "r²SCAN": 7.6e-13}, "its_range_among_the_hybrids_in_decades": 0.7, "in_HSE06": {"coupling_eV_per_u½Å": 0.071, "coupling_taken_at": "Ge_Al–Ge_Al(0)", "Sommerfeld_factor_at_300_K": 11.0, "coefficient_at_300_K_cm³_per_s": 1.3e-05, "cross_section_cm²": {"150 K": 1.2e-12, "450 K": 4e-13}, "its_activation_energy_near_300_K_eV": -0.03}}, "hole_capture": {"reaction": "Ge_Al–Ge_Al(0) + h⁺ → Ge_Al–Ge_Al(+1)", "centre": "neutral", "energy_released_eV": {"HSE06": 3.64, "DD-r²SCAN": 4.19, "HISS": 4.11, "r²SCAN": 3.11}, "barrier_on_the_curves_eV": {"HSE06": "over 2.5", "DD-r²SCAN": "over 2.5", "HISS": "over 2.5"}, "Marcus's_barrier_eV": {"HSE06": 0.69, "DD-r²SCAN": 0.98, "HISS": 0.82, "r²SCAN": 0.45}, "emitted_light_eV": {"HSE06": 2.28, "DD-r²SCAN": 2.82, "HISS": 2.72, "r²SCAN": 1.8}, "its_width_at_0_K_eV": {"HSE06": 0.52, "DD-r²SCAN": 0.52, "HISS": 0.52, "r²SCAN": 0.51}, "absorbed_light_that_frees_the_carrier_eV": {"HSE06": 5.4, "DD-r²SCAN": 6.13, "HISS": 6.18, "r²SCAN": 4.77}, "direct_multiphonon_cross_section_at_300_K_cm²": {"HSE06": "under 1e-24", "DD-r²SCAN": "under 1e-24", "HISS": "under 1e-24", "r²SCAN": 2.4e-22}, "in_HSE06": {"coupling_eV_per_u½Å": 0.027, "coupling_taken_at": "Ge_Al–Ge_Al(+1)", "Sommerfeld_factor_at_300_K": 1.0}}, "agreement_between_methods": {"the_level_lies": {"in the gap's upper half": "HSE06, DD-r²SCAN, HISS and r²SCAN"}, "the_lower_barrier_on_the_curves_is": {"the electron's": "HSE06, HISS and r²SCAN"}, "the_electron's_capture_is": {"inverted": "HSE06, DD-r²SCAN, HISS and r²SCAN"}, "the_hole's_capture_is": {"inverted": "HSE06, DD-r²SCAN, HISS and r²SCAN"}, "range_of_λ_among_the_hybrids_as_percent_of_its_mean": 10}, "atoms_in_HSE06": {"orbital_that_takes_the_carrier": "By Löwdin's projections at x = 0.43 and one k-point, which can make like atoms differ, it has 35% on Ge1 (mostly s), 20% on N1 (mostly p), 10% on N6 (mostly p) and 10% on N5 (mostly p), and 4% on the half of the atoms that is furthest from the defect.", "bonds_and_near_distances_that_change_most_Å_from_+1_to_0": ["Al2–N1 2.941 → 1.998", "N1–Ge1 2.058 → 2.758", "Al2–N8 1.887 → 2.007", "Al3–N7 1.943 → 1.869", "N1–Al1 1.917 → 1.850", "Al2–N4 1.930 → 1.997"], "columns": "atom | place at x = 0, in Å from the defect's middle | move to x = 1, in Å | moments at x = 0 and 1, in μB | Bader charges likewise", "nearest_atoms": ["Ge1 | 0.00 -1.01 -1.27 | 0.01 0.17 0.04 | 0.27 0.00 | 1.60 1.07", "Ge2 | 0.00 1.01 1.27 | 0.00 -0.02 0.07 | 0.03 0.00 | 2.11 2.11", "N1 | 0.00 -0.76 0.77 | 0.00 -0.05 0.76 | 0.12 0.00 | -2.01 -2.18", "N2 | -1.53 1.86 0.62 | 0.02 -0.02 -0.01 | 0.00 0.00 | -2.21 -2.21", "N3 | 1.53 1.86 0.62 | -0.02 -0.02 -0.01 | 0.00 0.00 | -2.21 -2.21", "N4 | 0.00 1.01 3.14 | 0.00 0.12 0.07 | 0.02 0.00 | -2.22 -2.23", "N5 | -1.67 -1.73 -1.98 | 0.08 -0.02 -0.01 | 0.13 0.00 | -2.23 -2.27", "N6 | 1.67 -1.73 -1.98 | -0.07 -0.02 -0.02 | 0.13 0.00 | -2.23 -2.27", "N7 | 0.00 0.86 -1.85 | 0.00 0.14 -0.14 | 0.00 0.00 | -2.23 -2.27", "Al1 | -1.58 -1.73 1.25 | 0.00 -0.01 0.09 | 0.01 0.00 | 2.48 2.48", "Al2 | 0.00 -0.84 3.71 | 0.00 -0.01 -0.18 | 0.01 0.00 | 2.48 2.50", "Al3 | 0.00 0.93 -3.79 | 0.00 0.04 -0.07 | 0.00 0.00 | 2.48 2.48", "N8 | 0.00 -0.82 5.60 | 0.00 0.00 -0.06 | 0.00 0.00 | -2.48 -2.47"]}, "curves_in_HSE06": {"columns": "x | Q in u½Å | the cell's energy in eV above its own minimum, of Ge_Al–Ge_Al(+1) | of Ge_Al–Ge_Al(0). Brackets mark a point that the curve leaves out, as one charge's electrons are changing their state there or before it, and a dash one that wasn't obtained.", "points": ["-0.69 | -2.70 | 2.659 | (4.305)", "-0.55 | -2.17 | 1.442 | 3.146", "-0.40 | -1.58 | 0.613 | 2.357", "-0.34 | -1.33 | 0.396 | 2.145", "0.00 | 0.00 | 0.000 | 1.566", "0.14 | 0.56 | 0.029 | 1.370", "0.29 | 1.12 | 0.093 | 1.125", "0.43 | 1.69 | 0.186 | 0.842", "0.57 | 2.25 | 0.322 | 0.552", "0.71 | 2.81 | 0.513 | 0.286", "0.86 | 3.37 | 0.779 | 0.085", "1.00 | 3.93 | 1.156 | 0.000", "1.19 | 4.69 | 1.980 | 0.240", "1.29 | 5.09 | 2.663 | 0.647", "1.40 | 5.52 | 3.751 | 1.462", "1.50 | 5.91 | 5.178 | 2.674"]}, "host_crystal": {"primitive_cell_Å": ["3.1071 0.0000 0.0000", "-1.5536 2.6908 0.0000", "0.0000 0.0000 4.9789"], "supercell_matrix": [[-4, 0, 0], [1, -2, 2], [2, 5, 0]], "nearest_image_Å": 12.4, "means_over_directions_in_r²SCAN": {"optical_permittivity": 4.24, "static_permittivity": 8.23, "mean_longitudinal_optical_phonon_meV": 113}, "masses_of_one_band_and_valley_in_HSE06": {"electron": {"density_of_states": 0.3, "harmonic_mean": 0.3}, "hole": {"density_of_states": 1.6, "harmonic_mean": 0.64}}}, "notes_on_the_results": {"notes_with_values_in_HSE06_unless_they_name_another_method": ["This Ge_Al–Ge_Al(+1) lies 0.03 eV above the lowest that was found at that charge. The level between the two charges' lowest states is at 3.67 eV from the valence band's edge.", "Ge_Al–Ge_Al(+1) is never the lowest charge (a negative U), by at least 0.46 eV: +2 and 0 are equal at 4.13 eV from the valence band's edge.", "In HSE06, DD-r²SCAN and HISS the bound on the hole's barrier holds only on this straight line. Two parabolas with the mean relaxation energy would cross at under half that height, so a bent path may be far lower.", "In HSE06, DD-r²SCAN, HISS and r²SCAN an atom moves by over 0.6 Å, so one straight vibration describes the change only roughly.", "In DD-r²SCAN the level stops moving along the line before it reaches the conduction band. An excited state, which an extended curve may follow, or other motions could still take it there, so this doesn't show that electrons are captured slowly."]}, "run_times": ["HSE06 relaxation and search for lower electronic states in our DFT code, 3 runs (160 atoms): 20 to 30 s each on one H100.", "HSE06 in our DFT code: both charges' relaxations, the points of both curves, and the searches for lower electronic states (160 atoms): 128 s on one H100.", "HSE06 relaxation of the perfect supercell, and band edges in the primitive cell, in our DFT code (160 atoms): 16 s on one H200.", "HSE06 electron–phonon couplings with the band edges in our DFT code (160 atoms): 83 s on one H100.", "DD-r²SCAN in our DFT code: both charges' relaxations, the points of both curves, and the searches for lower electronic states (160 atoms): 176 s on one H100.", "DD-r²SCAN relaxation of the perfect supercell, and band edges in the primitive cell, in our DFT code (160 atoms): 17 s on one H200.", "HISS in our DFT code: both charges' relaxations, the points of both curves, and the searches for lower electronic states (160 atoms): 215 s on one H100.", "HISS relaxation of the perfect supercell, and band edges in the primitive cell, in our DFT code (160 atoms): 34 s on one H200.", "r²SCAN in our DFT code: both charges' relaxations, the points of both curves, and the searches for lower electronic states (160 atoms): 903 s on 32 vCPUs (AMD EPYC 9755).", "r²SCAN relaxation of the perfect supercell, and band edges in the primitive cell, in our DFT code (160 atoms): 12 s on one H200."]}